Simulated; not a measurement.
{"defect": "a dangling bond on Si, backed by three N", "passivant": "H", "place": "4.5 Å into the amorphous Si₃N₄ from interface 1, GaN(1-100) under Si₃N₄", "stack": "Si₃N₄ on GaN(1-100)", "series": ["one dangling bond's passivants (at H166, a dangling bond on Si, backed by three N) in a stack of Si₃N₄ on GaN(1-100), by the passivant", "H on the dangling bonds in a stack of Si₃N₄ on GaN(1-100)"], "model": "The clean cell has 298 atoms and is 12.7 × 10.4 Å in the plane. It repeats 13 Å of GaN and 11 Å of amorphous Si₃N₄, with no vacuum. In the plane the GaN has r²SCAN's lattice constant (a = 3.184 Å). The film is one small, fully bonded network of about 2.8 g/cm³, which stands in for the glass. 10% of its atoms are H, which its band edges and permittivity leave out. Each face has seven Ga–N and seven N–Si bonds to the film. In r²SCAN the highest filled level, which lies mostly on N in the film, is 0.8 eV over the channel's valence edge. One H bridges Ga and Si. The cell is one of 48 networks that were annealed by switching bonds under a model of springs, with 18 H atoms on chosen sorts of site. The learned potential PET-MAD relaxed the lowest, and r²SCAN chose among eight for a low energy, a clean gap, a small field in the channel and a usual density. The cell was aged until 47 anneals and pushes with PET-MAD proposed nothing that r²SCAN put 0.01 eV lower. r²SCAN then relaxed its atoms and its period. A real interface has many local structures, and this is only one.", "method": "Plane-wave PAW DFT in our DFT code, with waves that fade out about a cutoff of 510 eV and end at 561, the one k-point (¼, ¼, ¼) and 0.01 eV of Gaussian smearing. The meta-GGA r²SCAN and the screened hybrid HSE06 each relaxed all the atoms, at a fixed lattice. The learned potential PET-MAD, which knows no charge, relaxed 12 starts of the bare defect and 13 with the passivant, and proposed their forms. Rough neutral single points, and then the relaxed states' orbitals, suggested which charges could be stable with the Fermi level between about 0.5 and 4.8 eV on HSE06's scale below. No charge past ±4 was tried, nor past ±2 in a cell that differs from the clean one only by an O atom or an added H. r²SCAN relaxed the likeliest forms, and any that were built by rule, with the charge +1, 0 or −1 when bare and +2, +1 or 0 with the passivant. In each charge that the passivated one held, it also relaxed any new form among the lowest two that another learned potential found from those forms and 32 or more distortions. HSE06 relaxed the lowest of them, and further starts. Each charge's lowest state was then solved again with a free spin and a search for lower electronic states. A charge counts only if it stays at the defect, and its periodic images are removed by this study's own solution of Komsa and Pasquarello's model for layered dielectrics. The single points are only of the charges that HSE06 holds. So small a cell can't show a shallow level. A layer's band edges are calculated apart, in the same functional on a k-mesh, and lined up by the potential at its inner atoms. They are the bulk material's, and lack a thin layer's confinement, though a monolayer's are those of the lone sheet. A crystal's have r²SCAN's shift from spin–orbit coupling, which nothing else has, and a glass's lie in the tails of its bands. No energy has vibrations or temperature.", "known_errors": "Against 10 measured activation energies of H₂'s reaction with dangling bonds and of the H's loss, with zero-point terms, HSE06 was 0.35 eV off on average (16% of their size). That missed our marks, but beat predicting no change between like cases. The others' mean misses were: HISS 0.36 eV (17%), r²SCAN 0.39 eV (18%). At the Si and Ge of a channel, its barriers counted from H₂ in the gas were on average 0.33 eV too low (21%), and its energies to free an H atom 0.48 eV too high (18%). Some of the measured barriers count from H₂ dissolved in the oxide, which could move that first error by 0.1 eV (6%) either way. Those are all in Si, SiGe, SiC or SiO₂, and no other material's, passivant's or step's energy was checked. r²SCAN's anharmonic X–H stretches were on average 2.6% from 12 measured ones, some of them on free surfaces. That failed our check, as it did no better between like cases than predicting no change. Against 10 measured levels of dangling bonds at Si and SiC under SiO₂, HSE06 was 0.58 eV off on average (28% of the gap). That failed our check, as it did no better between like cases than predicting no change. On Si its +1/0 levels were on average 0.31 eV too low (28%), and its 0/−1 levels 0.13 eV too high (12%). On SiC those of a C adatom over a second-layer C, which may not be the measured centre, were 2.01 eV too high (62%). On the hollow site, which was tried afterwards, its +1/0 level was 0.43 eV too low (13%), and its 0/−1 level 0.92 eV too high (28%). Against 46 measured levels of main-group defects in bulk crystals, placed in the middle of such stacks' channels, HSE06 gave a value for 43, and was 0.13 eV off on average (7% of the gap). That missed our marks, but beat predicting no change between like cases. Against 24 measured levels of transition metals placed likewise, HSE06 was 0.18 eV off on average (13% of the gap). That passed our check. Against 9 measured levels in insulators, which are less surely assigned, HSE06 gave a value for 7, and was 0.54 eV off on average (8% of the insulator's calculated gap), mostly too low. That missed our marks, but beat predicting no change between like cases. Against 36 measured valence offsets at insulators, HSE06 was 0.73 eV off on average (36% of their size), mostly too low. That missed our marks, but beat predicting no change between like cases. HSE06's isotropic hyperfine couplings were a median of 22% from 9 measured ones. That missed our marks, but beat predicting no change between like cases. At the nitride's K centre (a dangling bond on Si with three N behind it), HSE06 had the neutral's spin on that Si, as measured, at 6 of 6 sites, and the measured negative U at 2 of 6 sites (with no value at 1). The mean of its two levels was 1.22 eV too low (27% of the gap). This is no independent check. A 4×4 k-mesh moved r²SCAN's formation energies of seven defects by up to 0.03 eV (about 1%) in a stack on Si that is 12 Å wide, and a Si vacancy's by 0.18 eV (about 5%) in one of 11 Å. The search for forms had one round unless the method says two, and it can miss a lower one, above all in a glass. After one round, a harder search put some charge over 0.1 eV lower in r²SCAN in 18 of 70 random defects, by 0.55 eV on average (19% of those formation energies) and up to 1.3. After two, a third round did so in 8 of 50 others, by 0.47 eV on average (23% of those formation energies) and up to 1.0. A state with fewer than two unpaired electrons had our DFT code's light search for lower electronic states, and its standard one lowered none of 180 such states. In 139 defects, VASP's r²SCAN levels on the same structures differed by 0.02 eV on average (0.8% of the first layer's HSE06 gap). In 73 cases drawn at random, a wider search from another seed found a passivated form over 0.1 eV lower in r²SCAN for 21, by up to 3.44 eV (74% of its binding energy). In 69 cases, VASP's r²SCAN binding energy on the same structures differed by 0.03 eV on average (0.5%).", "notes": ["The passivated site is the clean stack's own, which was built round this H.", "In each charge the search preferred forms in which the passivant stays as a cap on that atom. One with other bonds can be lower.", "The lone interstitial: In HSE06's charge +1 it brings the new bonds N189–H299 and H190–N255.", "In HSE06 the valence band of amorphous Si₃N₄ reaches into the gap of GaN, to 0.76 eV, so a level or a Fermi level under that lies in that band.", "Bare: The defect may have further levels in its own layer's wider gap, since a charge whose orbital lies in the bands of GaN can't be kept on it here.", "Bare: At a level outside the gap of GaN, one of the two charges would in time give its carrier to those bands. It stays at the defect here, since this thin cell's gap is wider or its own atoms hold it.", "With the passivant: In HSE06's charge +2 the stack's own anions have bonded to each other (N175–N297), which takes two holes. A level that makes such a bond may be the stack's own, and the search reaches it beside only some defects.", "With the passivant: The defect may have further levels in its own layer's wider gap, since a charge whose orbital lies in the bands of GaN can't be kept on it here.", "With the passivant: A level within about 1 eV of an edge of amorphous Si₃N₄ may be that of a carrier which the glass traps by itself, beside the defect."], "conventions": "Edges, levels and orbitals count from each functional's own valence edge of GaN, where that layer comes nearest to the bare defect, though a lone interstitial inside that layer counts from the edge at its own place. A built-in field makes that edge vary with depth, which moves any energy that changes the charge. A binding energy is what it takes to remove the passivant, and a reaction energy is negative where passivation gives energy off. An energy at an edge or at mid-gap has the Fermi level there in GaN, and each defect in its lowest held charge. Atoms keep their numbers in the clean stack, added ones follow those, and z runs across the layers. Each near atom is at its periodic image nearest the defect, so a bond may cross the cell's edge. An IAO charge is an atom's charge in our DFT code's intrinsic atomic orbitals.", "band_edges_eV": {"HSE06": {"GaN": {"valence": 0.0, "conduction": 3.21}, "amorphous Si₃N₄": {"valence": 0.76, "conduction": 5.21}}, "HISS": {"GaN": {"valence": 0.0, "conduction": 4.06}, "amorphous Si₃N₄": {"valence": 0.7, "conduction": 5.98}}, "TASK": {"GaN": {"valence": 0.0, "conduction": 3.11}, "amorphous Si₃N₄": {"valence": 0.85, "conduction": 5.36}}, "r²SCAN": {"GaN": {"valence": 0.0, "conduction": 2.36}, "amorphous Si₃N₄": {"valence": 0.82, "conduction": 4.37}}, "G₀W₀ from HSE06, in the bulk crystal, on HSE06's scale, with no like correction to the defect's levels": {"known_error": "G₀W₀'s edges aren't shown to be better than the hybrids'. It has no vertex terms or vibrations, its gap of Si is 1.41 eV, or 26% over the 1.12 measured at room temperature, and a start from r²SCAN made seven crystals' gaps 6 to 15% narrower.", "GaN": {"valence": -0.8, "conduction": 3.11}}}, "binding_energy_eV": {"against a free H atom": {"with both in charge +1": {"HSE06": 1.52, "HISS": 1.5}, "with both in charge 0": {"HSE06": 3.83, "HISS": 3.93, "r²SCAN": 3.84}, "at the valence edge": {"HSE06": 2.43, "HISS": 2.7, "r²SCAN": 2.02}, "at mid-gap": {"HSE06": 2.2, "HISS": 2.36, "r²SCAN": 2.55}, "at the conduction edge": {"HSE06": 3.8, "HISS": 3.65, "r²SCAN": 3.74}}, "against interstitial H, as found at one place 4.6 Å into the amorphous Si₃N₄": {"at the valence edge, where HSE06 gives that the charge +1": {"HSE06": -3.03, "r²SCAN": -2.85}, "at mid-gap, where HSE06 gives that the charge +1": {"HSE06": -1.65, "r²SCAN": -1.14}, "at the conduction edge, where HSE06 gives that the charge +1": {"HSE06": 1.56, "r²SCAN": 1.23}}}, "reaction_energy_at_mid-gap_eV": {"exchanging atoms with H₂ molecules": {"HSE06": 0.07, "HISS": -0.1, "r²SCAN": -0.22}}, "effect on the gap of GaN": {"bare, it has the charge +1 across the gap, as a fixed charge or an ionised donor; with the passivant, it has a deep level in the gap": ["HSE06", "r²SCAN"], "bare, it has a deep level in the gap; with the passivant, it has a deep level in the gap": ["HISS", "TASK"]}, "lowest_held_charges_as_the_Fermi_level_rises_through_that_gap": {"bare": {"HSE06": ["+1"], "HISS": ["+1", "0", "−1"], "TASK": ["+1", "0", "−1"], "r²SCAN": ["+1"]}, "passivated": {"HSE06": ["+2", "+1", "0"], "HISS": ["+2", "0"], "TASK": ["+2", "+1", "0"], "r²SCAN": ["+2", "0"]}}, "charge_transition_levels_eV": {"bare": {"+1/0, which are never the lowest together in HSE06": {"HSE06": 3.24, "HISS": 3.59, "TASK": 2.75, "r²SCAN": 2.47}, "+1/−1": {"HSE06": 3.22, "HISS": 3.68, "TASK": 2.93, "r²SCAN": 2.59}, "0/−1, which are never the lowest together in HSE06": {"HSE06": 3.21, "HISS": 3.78, "TASK": 3.1, "r²SCAN": 2.7}}, "passivated": {"+2/+1": {"HSE06": 0.91, "HISS": 1.2, "TASK": 0.05}, "+2/0": {"HSE06": 0.92, "HISS": 1.18, "TASK": 0.28, "r²SCAN": 0.33}, "+1/0": {"HSE06": 0.93, "HISS": 1.16, "TASK": 0.5}}}, "agreement_of_the_functionals": {"spread_of_the_binding_energy_at_mid-gap": "0.35 eV, or 16% of HSE06's binding energy", "all_give_the_reaction_with_the_elements_one_sign": false}, "bare_at_mid-gap_in_HSE06": [{"charge": "+1", "net_spin_moment_mu_B": 0, "atoms": [{"atom": "Si165", "bonds_angstrom": {"N175": 1.647, "N268": 1.717, "N297": 1.78, "N177": 1.845}, "bond_angles_degrees": [83.7, 89.9, 99.9, 106.0, 124.8, 152.1], "iao_charge": 1.49, "iao_charge_in_the_clean_stack": 1.27}], "new_bonds_angstrom": {"Si165–N177": 1.84, "Si204–N250": 2.06}, "largest_move_of_a_host_atom_angstrom": {"within 5 Å": 1.88, "beyond": 0.24}, "included_correction_for_periodic_images_eV": 0.12}], "passivated_in_HSE06": [{"charge": "+2", "net_spin_moment_mu_B": 0, "atoms": [{"atom": "Si165", "bonds_angstrom": {"H166": 1.452, "N268": 1.637, "N175": 1.771, "N297": 1.809}, "bond_angles_degrees": [50.5, 107.9, 109.6, 117.4, 122.3, 126.4], "iao_charge": 1.26, "iao_charge_in_the_clean_stack": 1.27}, {"atom": "H166", "bonds_angstrom": {"Si165": 1.452}, "iao_charge": -0.07, "iao_charge_in_the_clean_stack": -0.14}, {"atom": "Si210", "bonds_angstrom": {"N264": 1.71, "N179": 1.721, "N275": 1.731}, "bond_angles_degrees": [100.0, 109.3, 135.2], "iao_charge": 1.44, "iao_charge_in_the_clean_stack": 1.45}, {"atom": "N297", "bonds_angstrom": {"N175": 1.527, "Si165": 1.809, "Si226": 1.875}, "bond_angles_degrees": [63.5, 104.2, 111.2], "iao_charge": -0.66, "iao_charge_in_the_clean_stack": -1.09}], "distances_across_the_defect_angstrom": {"Si165–H166": 1.45}, "new_bonds_angstrom": {"N175–N297": 1.53, "Si204–N250": 2.15}, "broken_bonds_angstrom": {"Si210–N297": 2.25}, "largest_move_of_a_host_atom_angstrom": {"within 5 Å": 0.82, "beyond": 0.24}, "included_correction_for_periodic_images_eV": 0.48}, {"charge": "+1", "net_spin_moment_mu_B": 1, "atoms": [{"atom": "Si165", "bonds_angstrom": {"H166": 1.453, "N268": 1.684, "N175": 1.698, "N297": 1.814}, "bond_angles_degrees": [83.5, 107.4, 109.3, 109.5, 114.5, 127.6], "iao_charge": 1.28, "iao_charge_in_the_clean_stack": 1.27}, {"atom": "H166", "bonds_angstrom": {"Si165": 1.453}, "iao_charge": -0.11, "iao_charge_in_the_clean_stack": -0.14}, {"atom": "N297", "bonds_angstrom": {"Si226": 1.805, "Si165": 1.814, "Si210": 1.916}, "bond_angles_degrees": [106.5, 106.7, 144.5], "iao_charge": -0.86, "iao_charge_in_the_clean_stack": -1.09}, {"atom": "N175", "bonds_angstrom": {"H176": 1.025, "Si165": 1.698, "Si238": 1.728}, "bond_angles_degrees": [113.3, 122.6, 123.7], "iao_charge": -0.88, "iao_charge_in_the_clean_stack": -1.06}], "distances_across_the_defect_angstrom": {"Si165–H166": 1.45}, "largest_move_of_a_host_atom_angstrom": {"within 5 Å": 0.32, "beyond": 0.07}, "hirshfeld_spins": {"N297": 0.46, "N175": 0.34}, "hyperfine_couplings_MHz": [{"atom": "N297", "isotope": "N-14", "isotropic": 23.5, "principal_values": [-4.3, -3.8, 78.5]}, {"atom": "N175", "isotope": "N-14", "isotropic": 21.3, "principal_values": [-0.3, -0.2, 64.3]}, {"atom": "Si165", "isotope": "Si-29", "isotropic": 27.1, "principal_values": [25.8, 27.1, 28.3]}, {"atom": "Si226", "isotope": "Si-29", "isotropic": 14.1, "principal_values": [12.9, 14.4, 15.1]}], "localised_orbitals": [{"eV": 1.74, "spin": "down", "filling": 0.0, "share_on_the_near_atoms": 0.88, "largest_shares": {"N297": 0.43, "N175": 0.3}}], "included_correction_for_periodic_images_eV": 0.12}, {"charge": "0", "net_spin_moment_mu_B": 0, "atoms": [{"atom": "Si165", "bonds_angstrom": {"H166": 1.457, "N175": 1.687, "N268": 1.723, "N297": 1.793}, "bond_angles_degrees": [99.5, 105.4, 106.2, 108.4, 110.7, 125.2], "iao_charge": 1.27, "iao_charge_in_the_clean_stack": 1.27}, {"atom": "H166", "bonds_angstrom": {"Si165": 1.457}, "iao_charge": -0.14, "iao_charge_in_the_clean_stack": -0.14}], "distances_across_the_defect_angstrom": {"Si165–H166": 1.46}, "largest_move_of_a_host_atom_angstrom": {"within 5 Å": 0.0, "beyond": 0.0}, "included_correction_for_periodic_images_eV": 0.0, "near_atoms_angstrom": {"H166": [0.69, 0.16, -0.18], "Si165": [-0.69, -0.16, 0.18], "N175": [-1.52, -0.58, -1.23], "N268": [-0.76, -1.55, 1.19], "N297": [-1.48, 1.41, 0.53], "Si210": [-0.56, 2.63, -0.48], "H176": [-2.49, -0.84, -1.1], "N289": [2.82, 0.32, 0.18], "Si238": [-1.33, 0.42, -2.59], "N275": [-0.63, 1.97, -2.15], "N264": [0.88, 2.86, 0.51], "Si229": [2.28, 1.79, 0.94], "N248": [1.69, -2.59, 0.54], "Si201": [0.32, -2.78, 1.62], "Si218": [2.86, -1.41, 0.7], "H184": [1.96, 1.6, -2.23], "Si226": [-3.01, 1.03, 1.25], "Si204": [-2.36, -2.11, 1.5], "N177": [-3.18, -0.61, 1.63]}}], "hydrogen's_vibrations_in_r²SCAN": {"charge": "0", "stretches_with_only_that_bond's_atoms_moving_per_cm": [{"bond": "Si165–H166", "length_angstrom": 1.455, "with_H": {"harmonic": 2404, "anharmonic_fundamental": 2345}, "with_D": {"harmonic": 1729, "anharmonic_fundamental": 1699}}], "harmonic_modes_of_its_H_with_all_other_atoms_held_per_cm": [808, 873, 2371], "their_zero_point_energy_eV": {"H": 0.251, "D": 0.178}}, "higher_forms_with_the_passivant": {"charge 0": {"r²SCAN": [{"eV_higher": 0.1, "net_spin_moment_mu_B": 0}]}}, "charges_tried_and_not_held_with_the_passivant": {"r²SCAN": {"+1": "the charge or a change of bonds went elsewhere in the stack"}}, "run_times": ["r²SCAN relaxation in our DFT code, 16 runs (297 to 298 atoms): 72 to 964 s each on 16 vCPUs (AMD EPYC).", "search of the defect's forms with the learned potential PET-MAD, 4 runs (297 to 299 atoms): 356 to 858 s each on 16 vCPUs (AMD EPYC, Intel Xeon).", "r²SCAN single point with a search for lower states in our DFT code, 6 runs (297 to 298 atoms): 146 to 188 s each on 16 vCPUs (AMD EPYC).", "r²SCAN rough single points on the proposed forms in our DFT code, 9 runs (297 to 299 atoms): 39 to 343 s each on 16 vCPUs (AMD EPYC, AMD EPYC 9755, Intel Xeon).", "HSE06 relaxation in our DFT code, 8 runs (297 to 298 atoms): 16 to 56 s each on one H200.", "HSE06 single point with a search for lower states in our DFT code, 6 runs (297 to 298 atoms): 38 to 45 s each on one H200.", "HISS single point with a search for lower states in our DFT code, 6 runs (297 to 298 atoms): 54 to 83 s each on one H200.", "TASK single point with a search for lower states in our DFT code, 7 runs (297 to 298 atoms): 143 to 307 s each on 16 vCPUs (AMD EPYC).", "relaxations with a learned potential, and not DFT, 8 runs (298 to 299 atoms): 5 to 18 s each on one shared H100.", "HSE06 single point with a search for lower states in our DFT code, 4 runs (298 to 299 atoms): 41 to 47 s each on one H100.", "HISS single point with a search for lower states in our DFT code (298 atoms): 59 s on one H100.", "r²SCAN displacements of hydrogen in our DFT code (298 atoms): 353 s on 16 vCPUs (AMD EPYC).", "r²SCAN relaxation in our DFT code, 26 runs (298 to 299 atoms): 11 to 34 s each on one H100.", "r²SCAN single point with a search for lower states in our DFT code, 4 runs (299 atoms): 12 to 15 s each on one H100.", "HSE06 relaxation in our DFT code, 5 runs (299 atoms): 18 to 43 s each on one H100."]}